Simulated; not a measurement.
{"formula": "Mg2CdZn2Te5", "space_group": "I-4m2", "property": "Raman spectrum", "method": {"name": "harmonic modes at Γ, from force constants by displacements in r²SCAN+rVV10, and Born charges and Raman tensors by perturbation theory in r²SCAN, with Placzek's formula for a powder's areas at 532 nm and 300 K, off resonance", "program": "The DFT code, with our own scripts for the modes, their symmetries and their areas", "known_error": "In our tests on 40 insulators, half of 110 measured Raman lines were met within 1.4%, and nine in ten within 7%; the line of largest area was the one that is measured strongest in 8 of 10 crystals (whose spectra we took from memory), and no efficiency was set against a measured one."}, "notes": ["Strongest means of largest area. Widths aren't calculated, and a narrow line may stand taller.", "Only a few kinds of bond are examined in naming a mode's motion, so it may also stretch others.", "Polar modes are given at their transverse frequencies, with only the Raman area that is scattered within about 15 cm⁻¹ of those. Their longitudinal and oblique waves scatter at other frequencies, and are left out of the lines, the total and the shares.", "The values leave out spin–orbit coupling.", "The remaining notes are on the crystal's structure and ground state.", "The gap in r²SCAN+rVV10 is typically 20 to 30% too narrow, by our tests.", "With spin–orbit coupling a gap in r²SCAN+rVV10 is usually too narrow, so it needn't be nearer the real one than the gap without."], "caution": "Some of these results are doubtful; see the notes after them.", "values": {"lines_allowed_by_symmetry": 18, "strongest_line_cm-1": 70, "strongest_line_percent_of_area": 44, "strongest_line_efficiency_1e-9_per_cm_per_sr": 72, "total_efficiency_1e-9_per_cm_per_sr": 160, "lines": [{"frequency_cm-1": 33, "symmetry": "E", "area_percent_of_strongest": null, "kinetic_energy_and_motion": "Te 60%, Zn 20%, Cd 17%"}, {"frequency_cm-1": 40, "symmetry": "E", "area_percent_of_strongest": null, "kinetic_energy_and_motion": "Te 69%, Cd 15%"}, {"frequency_cm-1": 46, "symmetry": "E", "area_percent_of_strongest": null, "kinetic_energy_and_motion": "Te 57%, Zn 27%"}, {"frequency_cm-1": 55, "symmetry": "E", "area_percent_of_strongest": "<1", "kinetic_energy_and_motion": "Te 75%"}, {"frequency_cm-1": 70, "symmetry": "A1", "area_percent_of_strongest": 100, "kinetic_energy_and_motion": "Te 73%, Zn 24%"}, {"frequency_cm-1": 72, "symmetry": "B2", "area_percent_of_strongest": 7, "kinetic_energy_and_motion": "Te 72%, Cd 20%"}, {"frequency_cm-1": 118, "symmetry": "B2", "area_percent_of_strongest": "<1", "kinetic_energy_and_motion": "Te 79%"}, {"frequency_cm-1": 129, "symmetry": "A1", "area_percent_of_strongest": 23, "kinetic_energy_and_motion": "Te 96%"}, {"frequency_cm-1": 148, "symmetry": "E", "area_percent_of_strongest": 13, "kinetic_energy_and_motion": "Te 56%, Cd 43%"}, {"frequency_cm-1": 160, "symmetry": "B2", "area_percent_of_strongest": 4, "kinetic_energy_and_motion": "Cd 55%, Te 42%"}, {"frequency_cm-1": 162, "symmetry": "E", "area_percent_of_strongest": 6, "kinetic_energy_and_motion": "Zn 59%, Te 41%; stretches Zn–Te"}, {"frequency_cm-1": 168, "symmetry": "E", "area_percent_of_strongest": 20, "kinetic_energy_and_motion": "Zn 60%, Te 40%; stretches Zn–Te"}, {"frequency_cm-1": 175, "symmetry": "B2", "area_percent_of_strongest": 6, "kinetic_energy_and_motion": "Zn 73%, Te 26%; stretches Zn–Te"}, {"frequency_cm-1": 187, "symmetry": "A1", "area_percent_of_strongest": 6, "kinetic_energy_and_motion": "Zn 73%, Te 26%; stretches Zn–Te"}, {"frequency_cm-1": 239, "symmetry": "E", "area_percent_of_strongest": 6, "kinetic_energy_and_motion": "Mg 83%, Te 17%; stretches Mg–Te"}, {"frequency_cm-1": 245, "symmetry": "E", "area_percent_of_strongest": 13, "kinetic_energy_and_motion": "Mg 83%, Te 17%; stretches Mg–Te"}, {"frequency_cm-1": 280, "symmetry": "B2", "area_percent_of_strongest": 13, "kinetic_energy_and_motion": "Mg 86%; stretches Mg–Te"}, {"frequency_cm-1": 300, "symmetry": "A1", "area_percent_of_strongest": 7, "kinetic_energy_and_motion": "Mg 95%; stretches Mg–Te"}], "optical_modes_by_where_symmetry_allows_them": {"Raman": "4A1", "Raman and infrared": "5B2 + 9E"}, "mean_electronic_permittivity": 6.47}, "structure": {"cell": {"a": 4.446, "c": 31.845}, "sites": [["Mg", "4e", 0, 0, 0.1979], ["Cd", "2a", 0, 0, 0], ["Zn", "4e", 0, 0, 0.4005], ["Te", "2c", 0, 0.5, 0.25], ["Te", "4f", 0, 0.5, 0.0538], ["Te", "4f", 0, 0.5, 0.6456]], "relaxed_in": "r²SCAN+rVV10", "starting_structure": "a calculated one, made by putting other elements into a structure from the Materials Project or the Crystallography Open Database and relaxing it with the learned potential PET-OMat"}, "ground_state": {"method": "r²SCAN+rVV10", "program": "dft", "energy_above_hull_meV_per_atom": 15, "magnetic_order": "none"}, "notes_on_the_results": {"notes": ["Its lines under 50 cm⁻¹ aren't counted among the strongest, in the shares or in the efficiencies. They lie close to the laser's own line, and their areas go nearly as the inverse square of an unsure frequency. As calculated, and in percent of the strongest line above 50 cm⁻¹, those areas are 443 at 33, under 1 at 40 and 7 at 46 cm⁻¹.", "In the vibration at 70 cm⁻¹, with the largest move of an atom taken as 0.1 Å, the first-order changes of length include 0.00 to +0.02 Å for Zn–Te (2.66 Å long), −0.03 Å for Mg–Te (2.77 to 2.78 Å long) and +0.04 Å for Cd–Te (2.81 Å long).", "For the three strongest lines above 50 cm⁻¹, the sites with at least 15% of the kinetic energy are: Te3 (53%), Zn (24%) and Te2 (20%) in the A1 line at 70 cm⁻¹; Te2 (63%) and Te3 (33%) in the A1 line at 129 cm⁻¹; Zn (60%) and Te2 (40%) in the E line at 168 cm⁻¹. An element's sites are numbered in the structure's order.", "With a least direct gap of only 1.91 eV in r²SCAN+rVV10, the Raman strengths are rough, and in our test a gap of 1.2 eV gave ZnO the wrong strongest line. They grow fast as a gap narrows, so any error in the gap shows in them, and a laser of 2.33 eV that is near the real gap, or above it, gives other strengths, by resonance.", "A separate calculation of its harmonic spectrum, by frozen waves, found no imaginary mode at its own wavevectors."]}, "run_times": {"this_property": ["r²SCAN+rVV10 finite-difference Γ-point phonons with their ground state (10 atoms, 49 k-points): 2.9 min on 4 vCPUs (Intel Xeon 6975P-C).", "r²SCAN DFPT permittivity and Born charges with their ground state (10 atoms, 49 k-points, 200-point k-mesh for the density and further k-points of its own for the field's response): 44 s on 16 vCPUs (AMD EPYC).", "r²SCAN DFPT Raman tensors and χ⁽²⁾ with their ground state (10 atoms, 25 k-points, 200-point k-mesh for the density and further k-points of its own for the field's response): 4.0 min on 16 vCPUs (AMD EPYC).", "Together these used 88 vCPU-minutes."]}}